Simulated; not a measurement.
{"formula": "YAl3(BO3)4", "space_group": "R32", "property": "dielectric response", "method": {"name": "r²SCAN perturbation theory, at 0 K", "program": "dft", "known_error": "In our tests against measurements, in r²SCAN, electronic permittivities of main-group and closed-shell compounds were typically 4% too high (65 crystals), and static ones under 20 were 4% off (85, mostly measured at room temperature)."}, "notes": ["The indices and the reflectance, at normal incidence, hold well below the gap and above the vibrations, and the polarisability is by Clausius and Mossotti's relation. A single permittivity is a mean over directions, and the single index and the reflectance follow from the mean electronic permittivity. The principal indices are listed lowest first, and the birefringence is their spread.", "Tensors have x along a and y in the plane of a and b, and a Born tensor is that of the atom at its site's listed position, with a row for each direction of the field. An element's sites are numbered in the structure's order.", "The listed frequencies are harmonic, at Γ and transverse, with each degenerate set given once. Stability away from Γ wasn't calculated.", "The static permittivity is for a cell that keeps its shape, so it leaves out any part from a piezoelectric strain.", "The remaining notes are on the crystal's structure and ground state.", "The gap in r²SCAN is typically 20 to 30% too narrow, by our tests."], "values": {"static_permittivity": 10.2, "electronic_permittivity": 3.08, "ionic_permittivity": 7.11, "refractive_index": 1.76, "principal_refractive_indices": [1.706, 1.78, 1.78], "birefringence": 0.074, "reflectance_below_the_gap": 0.075, "electronic_polarisability_Å3_per_formula_unit": 17.6, "static_permittivity_tensor": [[9.82, 0, 0], [0, 9.82, 0], [0, 0, 10.9]], "electronic_permittivity_tensor": [[3.17, 0, 0], [0, 3.17, 0], [0, 0, 2.91]], "born_charges_e": [{"site": "Y", "mean": 3.78, "tensor": [[3.83, 0, 0], [0, 3.83, 0], [0, 0, 3.69]]}, {"site": "Al", "mean": 3.21, "tensor": [[3.18, 0, 0], [0, 3.26, 0.06], [0, 0.08, 3.18]]}, {"site": "B1", "mean": 2.27, "tensor": [[2.85, 0, 0], [0, 2.85, 0], [0, 0, 1.12]]}, {"site": "B2", "mean": 2.22, "tensor": [[2.51, 0, 0], [0, 2.94, 0.15], [0, -0.05, 1.2]]}, {"site": "O1", "mean": -1.82, "tensor": [[-2.58, 0, 0], [0, -1.43, -0.25], [0, -0.2, -1.45]]}, {"site": "O2", "mean": -1.85, "tensor": [[-2.5, 0, 0], [0, -1.62, -0.13], [0, -0.07, -1.43]]}, {"site": "O3", "mean": -1.89, "tensor": [[-1.77, -0.32, -0.35], [-0.32, -2.33, 0.07], [-0.34, 0.09, -1.55]]}], "infrared_active_frequencies_cm-1": [83, 122, 220, 229, 256, 261, 298, 307, 330, 339, 377, 383, 401, 422, 457, 482, 490, 493, 530, 612, 665, 676, 680, 707, 759, 772, 995, 1259, 1294, 1336, 1351], "permittivity_that_each_adds": [1.3, 1.57, 0.0, 0.01, 0.02, 0.02, 0.39, 0.02, 0.02, 0.29, 0.4, 0.39, 0.09, 0.03, 0.13, 0.0, 0.07, 1.35, 0.07, 0.02, 0.02, 0.0, 0.28, 0.02, 0.04, 0.05, 0.01, 0.3, 0.05, 0.0, 0.14], "other_optical_frequencies_cm-1": [262, 391, 557, 672, 970, 1023, 1304], "highest_polar_longitudinal_frequency_cm-1": 1467}, "measured": ["Measured: highest zone-centre phonon 1353 cm⁻¹ (powder, IR absorption in KBr).", "Measured: refractive index 1.7553 (at 1064 nm, in the basal plane).", "Measured: refractive index 1.6869 (at 1064 nm, along c).", "Measured: size of the birefringence 0.068 (single crystal, at 1064 nm).", "Measured: size of the birefringence 0.0684 (at 1064 nm).", "Measured: static permittivity 11.1 (along c, 295 K, parallel-plate capacitor).", "Measured: static permittivity 11.7 (in the basal plane, 295 K, parallel-plate capacitor)."], "structure": {"cell": {"a": 9.286, "c": 7.224}, "sites": [["Y", "3a", 0, 0, 0], ["Al", "9d", 0.4441, 0, 0], ["B", "3b", 0, 0, 0.5], ["B", "9e", 0.557, 0, 0.5], ["O", "9e", 0.1488, 0, 0.5], ["O", "9e", 0.4087, 0, 0.5], ["O", "18f", 0.0332, 0.816, 0.1881]], "relaxed_in": "r²SCAN", "starting_structure": "a calculated one from the Materials Project"}, "ground_state": {"method": "r²SCAN", "program": "dft", "energy_above_hull_meV_per_atom": 0, "magnetic_order": "none"}, "notes_on_the_results": {"notes": ["Of the 7.11 that the ions add to the mean permittivity, 1.57 comes from the vibration at 122 cm⁻¹ (kinetic energy 60% Y and 28% O), 1.35 from that at 493 cm⁻¹ (52% Al and 45% O) and 1.30 from that at 83 cm⁻¹ (47% O and 44% Y). The polar vibrations' mean frequency, weighted by what each adds and taken over inverse squares, is 150 cm⁻¹.", "The lowest optical vibration's kinetic energy is 47% O and 44% Y, and the highest one's 72% B and 28% O."]}, "run_times": {"this_property": ["r²SCAN DFPT Γ-point phonons, permittivity and Born charges with their ground state (20 atoms, 4×4×4 k-mesh): 3.8 min on 16 vCPUs (AMD EPYC)."]}}